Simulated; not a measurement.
{"formula": "C20H20F6O4PS8", "space_group": "P-1", "property": "optical response and colour of a metal", "method": {"name": "r²SCAN+rVV10", "program": "dft", "known_error": "In our tests on 21 metals, its reflectance near 633 nm missed the measured one by 4 percentage points in the median, but by 19 to 28 in copper, TiN and AuAl₂, and in an earlier test by 38 in VN."}, "notes": ["The spectrum is that of independent particles, without local fields or spin–orbit coupling. The free electrons' damping isn't calculated, but taken as 0.1 eV. The transitions between bands are smeared by 0.1 eV, and their lifetimes, which would smooth peaks and dips, are left out.", "A reflectance is a flat surface's at normal incidence, and the colour is that of its mirror reflection in daylight. They and ε are means over polarisations. The film is free-standing and has that mean ε, and the sunlight is AM1.5G. The sphere is far smaller than the wavelength, and a value for a range is a mean over photon energy. The dip is the lowest clear local minimum from 390 to 750 nm, and its place is only rough.", "The lowest plasmon is taken as the first energy at which ε₁ rises through zero with an ε₂ under 2, or under 5 if that zero is sharp. The strongest peak of energy loss can lie far higher."], "structure": {"cell": {"a": 6.86, "b": 7.495, "c": 13.866, "alpha": 98.28, "beta": 91.87, "gamma": 114.51}, "sites": [["C", "2i", 0.0972, 0.1328, 0.7], ["C", "2i", 0.1763, 0.3099, 0.6505], ["C", "2i", 0.2407, 0.6579, 0.0833], ["C", "2i", 0.2521, 0.5039, 0.5054], ["C", "2i", 0.2621, 0.5624, 0.2317], ["C", "2i", 0.2672, 0.5038, 0.6925], ["C", "2i", 0.2694, 0.558, 0.4148], ["C", "2i", 0.3142, 0.5886, 0.7992], ["C", "2i", 0.3492, 0.7565, 0.2753], ["C", "2i", 0.4354, 0.847, 0.1253], ["H", "2i", 0.0749, 0.9584, 0.3212], ["H", "2i", 0.0931, 0.679, 0.0891], ["H", "2i", 0.1193, 0.1752, 0.7795], ["H", "2i", 0.1805, 0.0383, 0.6793], ["H", "2i", 0.2208, 0.6735, 0.8206], ["H", "2i", 0.2753, 0.4702, 0.8425], ["H", "2i", 0.2533, 0.6076, 0.0071], ["H", "2i", 0.4175, 0.175, 0.8783], ["H", "2i", 0.4461, 0.9673, 0.0875], ["H", "2i", 0.4849, 0.6895, 0.8175], ["P", "1a", 0, 0, 0], ["O", "2i", 0.2267, 0.4987, 0.1345], ["O", "2i", 0.4175, 0.9119, 0.2271], ["S", "2i", 0.1435, 0.2581, 0.5222], ["S", "2i", 0.1855, 0.3836, 0.3069], ["S", "2i", 0.3392, 0.6773, 0.613], ["S", "2i", 0.3788, 0.8076, 0.4023], ["F", "2i", 0.1492, 0.0703, 0.1032], ["F", "2i", 0.1472, 0.8945, 0.9538], ["F", "2i", 0.1548, 0.205, 0.964]], "relaxed_in": "r²SCAN+rVV10", "starting_structure": "a measured one from the Crystallography Open Database"}, "values": {"unscreened_plasma_energy_of_free_electrons_eV": 0.79, "least_unscreened_plasma_energy_over_polarisations_eV": 0.0, "polarisation_of_plasmon_and_onset": "in the direction in which the crystal conducts best", "lowest_plasmon_eV": 0.77, "interband_onset_eV": 8.75, "width_of_clear_window_above_plasmon_eV": 7.98, "reflectance_percent": {"450 nm": 16, "550 nm": 11, "633 nm": 8, "650 nm": 7}, "permittivity_at_633_nm": {"ε1": 3.2, "ε2": 0.07}, "dip_in_reflectance": {"wavelength_nm": 670, "reflectance_percent": 6}, "interband_ε2": {"0.5 eV": 0.02, "0.75 eV": 0.6, "1 eV": 0.69, "1.25 eV": 0.82, "1.5 eV": 2.3, "2 eV": 0.07, "3 eV": 2.1, "5 eV": 2.3}, "colour_CIELAB": {"L*": 39, "a*": -1, "b*": -13, "C*": 13}, "sunlight_absorbed_by_an_opaque_piece_percent": 87, "daylight_through_a_10_nm_film_percent": 95, "width_of_hyperbolic_range_eV": 0.41, "absorption_of_a_small_sphere_in_water_um2_per_um3": {"400 to 700 nm": 4.6, "700 to 1350 nm": 3.1}, "mean_interband_ε2_from_800_to_2500_nm": 0.81}, "ground_state": {"method": "r²SCAN+rVV10", "program": "dft", "energy_above_hull_meV_per_atom": 220, "magnetic_order": "none"}, "notes_on_the_results": {"notes": ["The free electrons' plasma energy is 0.79 eV (1.3 along a, 0.5 at 24° from b and 0.0 perpendicular to the ab plane). The plasmon is given for light polarised in the direction in which the crystal conducts best. With the transitions between bands, the lowest plasmon lies at 0.77 eV, where that polarisation's ε₁ rises through zero and ε₂, with the free electrons' part, is 0.36.", "Up to 8 eV, the mean ε₂ of the transitions between bands has 5 peaks, of which the lowest in energy and the most prominent are 2.9 at 1.6 eV, 2.4 at 2.9 eV, 2.3 at 5.0 eV and 4.3 at 5.8 eV. For light polarised in the direction in which the crystal conducts best, the ε₂ of the transitions between bands first reaches 1 at 8.75 eV. It stays under 1 from the plasmon up to 8.75 eV, which is a clear window of 7.98 eV.", "At 633 nm, depending on the polarisation, the reflectance runs from 5 to 13%, a contrast of 9 points by the unrounded values.", "Between 0.5 and 5 eV, a small sphere of it in water absorbs with its most prominent peak at 0.51 eV, where its cross-section for each volume is 15 μm² per μm³ and ε is −3.3 + 1.2i for the polarisation that absorbs most. The sphere's plasmon needs ε₁ near −3.5 and a small ε₂.", "From 0.3 eV, the lowest energy that is looked at, to 0.71 eV the crystal is hyperbolic: ε₁ is negative for one polarisation and positive for another, and in both larger in size than ε₂. The loss matters least at 0.44 eV, where ε is −5.2 + 1.8i along a and 6.3 + 0.04i at 9° from c. Its upper end is set by the negative ε₁, and just beyond it ε is −0.37 + 0.43i along a.", "The remaining notes are on the crystal's structure and ground state.", "The ground state's Fermi level lies about 2.0 eV above a gap of about 0.7 eV, with 7 electrons between them for every 59 atoms, and about 0.2 eV below a gap of about 1.1 eV, with 1 hole between them for every 59 atoms."]}, "run_times": {"this_property": ["r²SCAN+rVV10 single point with independent-particle optics (59 atoms, 120 k-points, 60-point k-mesh for the optics, 319 bands, k·p interpolation between the k-points): 3.3 min on 16 vCPUs (Intel Xeon)."]}}